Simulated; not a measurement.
{"material": "amorphous B₃₄Al₃₃Si₃₃ oxide", "family": "silicate glasses and oxynitrides", "design": {"base": "Si", "second": "B", "second_percent": 34, "third": "Al", "third_percent": 33, "fourth": null, "fourth_percent": 0, "nitrogen": 0}, "nominal_atomic_percent": {"Al": 12.38, "B": 12.76, "O": 62.48, "Si": 12.38}, "method": "One cell of this glass, which learned potentials quenched from the melt and DFT then relaxed. One cell's values scatter about the glass's. Springs kept the hot anions from pairing. So fast a quench leaves more disorder than a real glass has, and the composition may really crystallise or unmix. VASP then calculated the cells in r²SCAN+rVV10 at one k-point, without spin. A cell counts as relaxed if no force is over 0.15 eV/Å. A learned potential proposes how the ions follow a strain or a field, and directions in which it slides are pinned. That can leave one cell's modulus a fifth too high. The moduli are Voigt's averages, an upper bound. Neighbours are counted within 1.32 times the cation's usual distance to its three nearest anions, and their means are over the cations. The mean bond length averages each kind of bond's median. The formation energy is from the elements' crystals and molecules, whose runs had their own cutoff and k-meshes, with no correction. The electrons' responses are plain r²SCAN's. The spectrum is of independent electrons on a finer mesh, with the empty bands raised by HSE06's shift. Tauc's line is fitted where α is 30,000 to 200,000 per cm, and no gap is given where it ends well below the cells' lowest transitions. The index is at 633 nm, from ε∞ in a finite field, with that spectrum's dispersion.", "check_against_measurements": {"summary": "Against measurements on dense films and bulk glasses of oxides and oxynitrides, this method's mean error, and its root-mean-square error in a change, were: density 1% low and 5% (45 cases); Young's modulus 18% low and 21% (29 cases); index 1% high and 3% (34 cases); dielectric constant κ 3% low and 37% (76 cases); Tauc gap 13% low and 23% (31 cases, and 1 with no value). Over amorphous materials of all sorts, they were 1% high and 2% for 50 bond lengths, and 1% high and 13% for 53 coordination numbers. No formation energy or thermal conductivity was compared.", "properties": {"density": {"bar": "met", "least_change_taken_as_resolved": "12%"}, "Young's modulus": {"bar": "missed, with an error in a change of 21% (23% among films), against a bar of 11% and 64% for predicting no change", "least_change_taken_as_resolved": "26%"}, "refractive index": {"bar": "missed, with an error in a change of 4.1% among films, against a bar of 3.5% and 19% for predicting no change", "least_change_taken_as_resolved": "7%"}, "dielectric constant κ": {"bar": "missed, with an error in a change of 37% (45% among films), against a bar of 15% and 90% for predicting no change", "least_change_taken_as_resolved": "57%"}, "Tauc gap": {"bar": "missed, with an error in a change of 23%, against a bar of 9% and 39% for predicting no change", "least_change_taken_as_resolved": "26%"}, "mean bond length": {"bar": "missed, with an error in a change of 2.7% among films, against a bar of 2% and 22% for predicting no change", "least_change_taken_as_resolved": "4%"}, "mean coordination number": {"bar": "missed, with an error in a change of 13% (15% among films), against a bar of 10% and 69% for predicting no change", "least_change_taken_as_resolved": "17%"}}}, "atoms_in_the_cell": {"Al": 13, "B": 13, "O": 63, "Si": 12}, "density_g_per_cm3": 2.157, "youngs_modulus_gpa": 43.889, "mean_coordination": 3.737, "mean_bond_length_angstrom": 1.608, "formation_energy_ev_per_atom": -2.841, "static_dielectric_constant": 4.607, "refractive_index": 1.484, "tauc_gap_ev": 6.749, "bulk_modulus_gpa": 34.866, "shear_modulus_gpa": 17.008, "electronic_dielectric_constant": 2.177, "hse06_gap_between_levels_at_gamma_ev": 5.764, "failures": [], "structure_from_the_learned_potential": {"cubic_cell_side_angstrom": 11.233, "positions_angstrom": {"Al": [[8.886, 4.071, 3.482], [9.147, 9.197, 5.545], [8.672, 1.82, 10.33], [2.087, 11.163, 2.67], [5.056, 2.969, 3.015], [1.587, 8.19, 1.953], [0.388, 2.338, 3.74], [2.111, 9.99, 7.115], [7.401, 1.112, 2.162], [5.337, 6.266, 7.403], [3.233, 6.112, 0.466], [0.57, 1.712, 0.489], [6.641, 9.556, 3.534]], "B": [[8.856, 9.792, 1.886], [4.84, 0.387, 3.347], [3.34, 1.201, 7.918], [9.745, 5.009, 0.706], [9.352, 8.799, 8.061], [10.038, 5.184, 9.673], [2.757, 8.967, 4.38], [0.933, 5.412, 8.498], [0.452, 4.469, 4.789], [9.035, 2.555, 1.35], [11.21, 0.184, 5.871], [0.867, 10.343, 0.283], [10.653, 10.906, 3.584]], "O": [[0.604, 10.856, 6.863], [8.383, 4.968, 7.309], [7.799, 2.026, 0.657], [1.24, 6.665, 8.177], [3.511, 0.658, 3.2], [4.916, 5.952, 3.023], [6.877, 2.939, 6.827], [1.559, 2.399, 10.518], [0.268, 7.413, 2.672], [2.761, 6.951, 10.277], [9.32, 9.786, 7.169], [8.996, 9.893, 0.495], [0.601, 4.018, 6.14], [10.847, 5.017, 8.585], [3.354, 0.081, 7.39], [7.174, 6.251, 1.702], [1.499, 0.174, 0.993], [10.093, 10.346, 2.547], [10.048, 2.015, 0.418], [9.196, 4.047, 1.582], [1.925, 4.506, 8.845], [5.704, 1.304, 2.634], [9.619, 6.325, 0.925], [8.832, 2.122, 2.734], [3.559, 7.879, 4.27], [3.856, 6.909, 7.836], [9.272, 6.091, 3.405], [5.205, 3.02, 4.727], [2.328, 8.967, 8.457], [7.605, 4.122, 4.595], [5.602, 8.459, 2.636], [0.547, 0.54, 3.397], [9.678, 8.967, 9.385], [2.152, 9.458, 3.142], [5.367, 10.656, 4.057], [8.275, 3.004, 9.161], [4.874, 5.551, 0.466], [0.169, 1.572, 5.562], [2.437, 9.558, 5.495], [0.377, 5.82, 4.683], [7.672, 10.616, 2.382], [1.115, 9.085, 0.558], [8.884, 5.883, 9.648], [3.255, 2.326, 8.506], [8.88, 0.274, 9.663], [1.584, 3.791, 3.952], [7.613, 9.163, 4.864], [10.323, 10.768, 4.938], [6.24, 3.873, 2.118], [11.199, 10.864, 10.623], [3.536, 3.209, 2.275], [10.297, 8.072, 4.941], [2.017, 5.101, 1.334], [9.531, 2.664, 6.902], [3.206, 7.464, 1.727], [10.502, 3.67, 4.134], [10.406, 4.56, 10.841], [0.924, 2.655, 1.981], [9.048, 7.528, 7.588], [8.585, 8.436, 2.325], [0.648, 2.272, 8.086], [5.621, 5.171, 6.157], [6.674, 6.69, 8.368]], "Si": [[2.615, 7.401, 8.739], [4.398, 7.476, 2.929], [11.107, 2.74, 6.751], [6.316, 3.844, 5.545], [10.7, 6.911, 3.961], [8.232, 3.374, 7.593], [8.588, 6.873, 2.06], [2.103, 3.845, 2.314], [8.214, 6.297, 8.217], [1.756, 2.933, 9.059], [5.812, 5.368, 1.754], [9.647, 10.275, 10.326]]}}, "structure_relaxed_by_dft": {"cubic_cell_side_angstrom": 11.224, "positions_angstrom": {"Al": [[8.894, 4.09, 3.489], [9.15, 9.213, 5.534], [8.662, 1.82, 10.327], [2.078, 11.154, 2.676], [5.048, 2.965, 3.011], [1.582, 8.18, 1.934], [0.383, 2.339, 3.741], [2.112, 9.987, 7.104], [7.392, 1.113, 2.174], [5.327, 6.258, 7.411], [3.221, 6.104, 0.459], [0.571, 1.705, 0.487], [6.631, 9.549, 3.537]], "B": [[8.838, 9.786, 1.881], [4.828, 0.385, 3.371], [3.36, 1.196, 7.901], [9.75, 4.996, 0.71], [9.343, 8.792, 8.055], [10.04, 5.168, 9.662], [2.742, 8.956, 4.369], [0.938, 5.4, 8.48], [0.461, 4.474, 4.795], [9.032, 2.546, 1.36], [11.199, 0.184, 5.867], [0.866, 10.332, 0.276], [10.632, 10.902, 3.579]], "O": [[0.602, 10.843, 6.855], [8.387, 4.959, 7.299], [7.787, 2.017, 0.662], [1.239, 6.657, 8.16], [3.496, 0.657, 3.227], [4.919, 5.947, 3.013], [6.869, 2.936, 6.813], [1.574, 2.392, 10.518], [0.268, 7.408, 2.666], [2.741, 6.946, 10.27], [9.316, 9.784, 7.161], [8.978, 9.892, 0.492], [0.599, 4.02, 6.145], [10.843, 4.995, 8.57], [3.347, 0.084, 7.362], [7.178, 6.238, 1.689], [1.496, 0.172, 0.999], [10.076, 10.342, 2.541], [10.042, 2.011, 0.417], [9.191, 4.039, 1.59], [1.934, 4.496, 8.831], [5.699, 1.304, 2.657], [9.623, 6.314, 0.925], [8.833, 2.102, 2.741], [3.548, 7.869, 4.254], [3.854, 6.916, 7.837], [9.27, 6.086, 3.406], [5.193, 3.029, 4.723], [2.322, 8.972, 8.457], [7.596, 4.132, 4.579], [5.598, 8.46, 2.627], [0.538, 0.545, 3.393], [9.672, 8.959, 9.38], [2.138, 9.447, 3.126], [5.36, 10.638, 4.073], [8.271, 3.009, 9.159], [4.864, 5.546, 0.453], [0.176, 1.575, 5.556], [2.424, 9.549, 5.485], [0.385, 5.825, 4.682], [7.654, 10.607, 2.383], [1.112, 9.07, 0.539], [8.882, 5.865, 9.64], [3.263, 2.315, 8.5], [8.855, 0.278, 9.652], [1.59, 3.787, 3.952], [7.617, 9.156, 4.855], [10.299, 10.768, 4.934], [6.227, 3.866, 2.109], [11.182, 10.871, 10.618], [3.53, 3.198, 2.267], [10.295, 8.081, 4.94], [2.01, 5.1, 1.335], [9.522, 2.645, 6.901], [3.203, 7.454, 1.717], [10.495, 3.675, 4.135], [10.415, 4.548, 10.836], [0.92, 2.652, 1.979], [9.025, 7.522, 7.581], [8.582, 8.426, 2.318], [0.66, 2.263, 8.082], [5.631, 5.188, 6.153], [6.662, 6.663, 8.379]], "Si": [[2.602, 7.405, 8.732], [4.394, 7.472, 2.916], [11.1, 2.736, 6.751], [6.312, 3.853, 5.534], [10.696, 6.916, 3.964], [8.224, 3.366, 7.587], [8.588, 6.867, 2.056], [2.099, 3.839, 2.315], [8.207, 6.285, 8.211], [1.772, 2.921, 9.055], [5.811, 5.363, 1.738], [9.63, 10.272, 10.314]]}}, "run_times": ["melt and quench on the learned potential PET-MAD-S 1.6 (with VASP's single points, to correct its pressure), 6 runs (96 to 104 atoms): 5,415 to 9,594 s each on 4 vCPUs (AMD EPYC, Intel Xeon).", "r²SCAN+rVV10 relaxation in VASP, 6 runs (96 to 104 atoms): 299 to 595 s each on 16 vCPUs (AMD EPYC, Intel Xeon).", "r²SCAN response to a field in VASP, 4 runs (99 to 104 atoms): 935 to 1,406 s each on 16 vCPUs (AMD EPYC, Intel Xeon).", "r²SCAN response to a field in VASP (again, by damped steps, as the Born charges had missed their sum rule), 3 runs (99 to 101 atoms): 1,525 to 1,967 s each on 16 vCPUs (AMD EPYC).", "r²SCAN+rVV10 force constants in VASP, 4 runs (99 to 104 atoms): 338 to 864 s each on 16 vCPUs (AMD EPYC, Intel Xeon).", "r²SCAN+rVV10 elastic constants in VASP, 5 runs (96 to 101 atoms): 774 to 1,507 s each on 16 vCPUs (AMD EPYC, Intel Xeon).", "HSE06 levels in VASP, 4 runs (99 to 104 atoms): 114 to 183 s each on 16 vCPUs (AMD EPYC).", "r²SCAN optical spectrum in VASP, 4 runs (99 to 104 atoms): 418 to 500 s each on 16 vCPUs (AMD EPYC, Intel Xeon).", "r²SCAN+rVV10 elastic constants in VASP, with no result: 1,220 s on 16 vCPUs (AMD EPYC)."]}